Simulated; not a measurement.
{"formula": "Li4RhNbO6", "space_group": "C2", "property": "orbital make-up of the electronic states", "method": {"name": "r²SCAN, with Löwdin's projections of the states", "program": "our DFT code", "known_error": "In our tests on 61 crystals, our DFT code and VASP agreed within 0.05 eV on a centre and 1 point on a share nine times in ten, but another choice of orbitals often changes a share by 10 to 60% of itself, and typically moves a centre by 0.1 eV, or by 0.3 for an early metal's d and 0.7 for a metal's p."}, "notes": ["Our DFT code projects the states on free atoms' orbitals, made orthogonal by Löwdin's method, and our own script averages over energy, so counts and shares are approximate.", "A shell's centre is the mean energy of the middle 80% of its filled states, over all its element's atoms, and its marks are the means around their 10% and 90% points. Its count includes its share of the bonds, so a formally empty shell has one too.", "What a shell has below the lowest energy that is counted, as in the 2s bands of N, O and F, is left out, so its count can be short.", "Energies are from the valence-band top, and states are counted down to −12 eV. A shell may have gaps between its marks, so its centre is a mean and needn't be a level. Weight in a distant band can pull a mark far out, and the centre too.", "The shares of the highest filled and the lowest empty state are means over any states that are degenerate with them. Those within 0.3 eV can differ, since a flatter band nearby can outweigh that state.", "The rest of the states lies in shells that aren't named, such as most elements' outer s, or in no orbital, as between the atoms. Most metals' empty p shells aren't projected on, so their neighbours' counts and shares take in part of that weight.", "The remaining notes are on the crystal's structure and ground state.", "In our tests on compounds of Rh, Ir, Pd, Pt or Au with oxygen or a halogen, the gap in r²SCAN was typically 30 to 50% narrower than HSE06's, which may itself be too wide."], "values": {"filled_shells": {"Rh 4d": {"electrons_per_atom": 7.3, "centre_eV": -2.41, "lower_mark_eV": -5.6, "upper_mark_eV": -0.2}, "Nb 4d": {"electrons_per_atom": 2.6, "centre_eV": -5.02, "lower_mark_eV": -6.0, "upper_mark_eV": -2.8}, "O 2p": {"electrons_per_atom": 5.0, "centre_eV": -3.56, "lower_mark_eV": -5.6, "upper_mark_eV": -1.5}}, "shares_within_0.3_eV_of_the_valence_band_top_percent": {"Rh 4d": 57, "O 2p": 39, "Nb 4d": 1, "the rest": 2}, "shares_within_0.3_eV_of_the_conduction_band_bottom_percent": {"Rh 4d": 40, "O 2p": 28, "Nb 4d": 26, "the rest": 6}, "shares_of_the_highest_filled_state_percent": {"Rh 4d": 54, "O 2p": 44, "the rest": 1}, "shares_of_the_lowest_empty_state_percent": {"Rh 4d": 42, "Nb 4d": 26, "O 2p": 25, "the rest": 7}}, "structure": {"cell": {"a": 5.071, "b": 8.793, "c": 5.157, "beta": 108.88}, "sites": [["Li", "2a", 0, 0, 0], ["Li", "2a", 0, 0.3152, 0], ["Li", "2a", 0, 0.6741, 0], ["Li", "2b", 0, 0.1616, 0.5], ["Rh", "2b", 0, 0.8291, 0.5], ["Nb", "2b", 0, 0.4955, 0.5], ["O", "4c", 0.2371, 0.6579, 0.739], ["O", "4c", 0.2429, 0.336, 0.7383], ["O", "4c", 0.2447, 0.4938, 0.2642]], "relaxed_in": "r²SCAN", "starting_structure": "a calculated one from the Open Quantum Materials Database"}, "ground_state": {"method": "r²SCAN", "program": "our DFT code", "energy_above_hull_meV_per_atom": 14, "magnetic_order": "none"}, "run_times": {"this_property": ["Our DFT code, r²SCAN single point with density of states (12 atoms, 180 k-points, 2,028-point k-mesh for the density of states): 45 s on 16 vCPUs (Intel Xeon)."]}}